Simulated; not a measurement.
{"formula": "AgMgAlF6", "space_group": "P-31c", "property": "Bader charges", "method": {"name": "r²SCAN, with Bader's analysis of the density", "program": "our DFT code", "known_error": "In our tests on over 100 crystals, our DFT code's and VASP's mean charges of an element differed by 0.01 e in the median, and by about 0.3 e at most, in perchlorates, where our DFT code's match a calculation with all the electrons."}, "notes": ["A Bader charge is not an oxidation state: in a salt it's usually smaller, and in an alloy it also counts how the atoms share the space.", "Our own script averages the atoms' charges, and gives any maximum of the density on a bond between two like atoms of a non-metal or metalloid to those atoms.", "The remaining notes are on the crystal's structure and ground state.", "r²SCAN puts Cu's and Ag's filled d levels too high, so such a compound's gap is typically 1 to 2 eV too narrow, and can close."], "structure": {"cell": {"a": 5.102, "c": 10.316}, "sites": [["Ag", "2b", 0, 0, 0], ["Mg", "2c", "1/3", "2/3", 0.25], ["Al", "2d", "2/3", "1/3", 0.25], ["F", "12i", 0.0253, 0.3874, 0.6517]], "relaxed_in": "r²SCAN", "starting_structure": "a calculated one from the Alexandria database"}, "values": {"mean_charges_e": {"Ag": 0.84, "Mg": 1.79, "Al": 2.63, "F": -0.88}, "mean_basin_volumes_Å3": {"Ag": 20.3, "Mg": 4.5, "Al": 3.0, "F": 14.6}}, "ground_state": {"method": "r²SCAN", "program": "our DFT code", "energy_above_hull_meV_per_atom": 39, "magnetic_order": "none"}, "run_times": {"this_property": ["Our DFT code, r²SCAN single point with Bader charges (18 atoms, 256 k-points): 21 s on 4 vCPUs (AMD EPYC)."]}}